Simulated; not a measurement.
{"property": "adsorption energy", "adsorbate": "SiH2(NEt2)2", "adsorbate_name": "bis(diethylamino)silane", "adsorbate_formula": "C8H22N2Si", "surface": "bare α-Al₂O₃(0001)", "series": ["Adsorption of the disubstituted silanes, SiH2X2, on bare α-Al₂O₃(0001), changing the group X", "Adsorption of SiH2(NEt2)2 on bare oxides, changing the oxide", "Adsorption of SiH2(NEt2)2 on α-Al₂O₃(0001), changing how the surface is ended"], "definition": "The energy of the slab with one adsorbate, less those of the relaxed clean slab and the free adsorbate, so that a negative one means binding. It has no zero-point, thermal or spin–orbit term.", "method": "Plane-wave PAW DFT, with a dipole correction and Gaussian smearing of 0.01 eV, extrapolated to none. r²SCAN+rVV10 relaxed the slabs at a cutoff of 570 eV with the Γ point. rev-vdW-DF2, RPBE-D3, HSE06-D3 and ωB97M-V are self-consistent single points on those structures, at 510 eV (570 for ωB97M-V). D3 is the dftd3 library's, with zero damping for RPBE and Becke–Johnson damping for HSE06. The free adsorbate is in a box, at Γ, relaxed from a conformer that the learned potential OrbMol chose. The DFT code's cutoffs are the middle of a smooth edge, and its single points have its search for lower electronic states. The slab's runs have no spin, and that with the adsorbate was tested for a magnetic state.", "slab": "The slab was cut from the bulk crystal, with 4 Al–O₃–Al layers, of which the lowest is held. Its back is bare and relaxed. Its cell has 56 Al and 84 O, and one adsorbate on one side, which is 0.73 per nm².", "search": "The learned potential PET-MAD with D3 and another learned potential proposed poses from 240 starts and 48 further moves. DFT took a few steps in 5 trials, and went on to relax 3. The search was for the whole molecule, and didn't look for its reactions, whose products may lie much lower. Starts were put in contact, so a barrier may lie between the gas and a structure here.", "known_errors": "Against 25 measured energies of small molecules on bare MgO, TiO₂ and ZnO, r²SCAN+rVV10 passed our check. It missed them by 0.12 eV on average (20% of their mean), always binding too strongly, and changes between like cases by 0.08 eV (23%). The other methods' errors in the energies were 9% in rev-vdW-DF2, 17% in RPBE-D3, 24% in HSE06-D3 and 19% in ωB97M-V. None of those adsorbates had Si, so this case counts as unchecked. In 76 adsorptions of molecules on silicon and, less often, its oxide and nitride, mostly weak ones, the mean differences from our values corrected to CCSD(T) were 8% (0.05 eV) for r²SCAN+rVV10, 10% for rev-vdW-DF2, 12% for ωB97M-V, 15% for RPBE-D3 and 17% for HSE06-D3. In 70 random cases, two searches that were at least as thorough as this one differed by over 0.05 eV in five (by up to 1.2 eV, or about 50%), and in a sixth only one of them found a minimum with the molecule whole. So a lower structure is missed in a few per cent or more. In 25 cases, 1.3 to 2 times the area moved the energy by 0.02 eV on average (1%), and 0.19 at most. In 27 cases on nine crystalline faces, a slab half as thick again moved it by 0.01 eV on average (1%) and 0.08 at most, but on rutile TiO₂(110) the thickness moved it by up to 0.3 eV (12%).", "doubts": ["Some of these results are doubtful; see the notes after them."], "adsorption_energy_eV": {"r²SCAN+rVV10": -3.35, "rev-vdW-DF2": -3.05, "RPBE-D3": -3.15, "HSE06-D3": -3.61, "ωB97M-V": -3.47}, "agreement": "The 5 functionals agree on the sign. They span 0.56 eV, or 17% of r²SCAN+rVV10's value.", "in_r²SCAN+rVV10": {"geometry": {"about": "A bond here is a distance within 0.4 Å of the sum of two covalent radii, or 0.3 Å with H.", "binding": "2 of its N are each bonded to 1 Al of the surface; its Si is bonded to 1 O of the surface.", "bonds_to_the_surface": {"adsorbate N (which had bonds to 2 C and 1 Si) to surface Al (which had bonds to 3 O)": {"ang": [1.88, 1.9], "bond_index_ICOBI": [0.51, 0.5]}, "adsorbate Si (which had bonds to 2 H and 2 N) to surface O (which had bonds to 3 Al)": {"ang": [1.74], "bond_index_ICOBI": [0.67]}}, "height_of_its_lowest_Si_over_the_outermost_Al_and_O_ang": 2.02, "its_most_changed_bonds_free_and_adsorbed_ang": {"Si–N": [[1.713, 2.042], [1.711, 2.022]], "C–N": [[1.455, 1.489], [1.458, 1.491], [1.455, 1.482], [1.457, 1.482]], "Si–H": [[1.491, 1.48], [1.489, 1.481]]}, "largest_move_in_the_slab_but_for_H_ang": {"Al": 0.47}, "shortest_distance_to_its_periodic_images_ang": 4.03}, "parts_of_the_energy_eV": {"straining_the_slab": 1.75, "straining_the_adsorbate": 4.07, "between_its_periodic_images_without_the_slab": -0.01, "joining_the_two_in_those_shapes": -9.16}, "rVV10's_term_within_the_whole_eV": -0.8, "bader_charges_e": {"net_on_the_adsorbate's_atoms": 0.0, "at_its_closest_bonds_before_and_after": {"adsorbate Si (which had bonds to 2 H and 2 N)": [3.02, 2.98], "surface O (which had bonds to 3 Al)": [-1.71, -1.72], "adsorbate N (which had bonds to 2 C and 1 Si)": [-1.55, -1.53], "surface Al (which had bonds to 3 O)": [2.55, 2.56]}}, "dipole_of_the_free_adsorbate_debye": 1.08, "shift_of_the_vacuum_level_on_adsorption_eV": -0.46, "other_relaxed_structures": [{"binding": "Its Si is bonded to 1 O of the surface; 2 of its N are each bonded to 1 Al of the surface. Within the slab 1 Al–O bond opened.", "closest_bonds": ["adsorbate Si (which had bonds to 2 H and 2 N) to surface O (which had bonds to 3 Al), 1.73 Å", "adsorbate N (which had bonds to 2 C and 1 Si) to surface Al (which had bonds to 3 O), 1.88 Å"], "energy_from_the_same_zero_eV": -3.29}, {"binding": "2 of its N are each bonded to 1 Al of the surface.", "closest_bonds": ["adsorbate N (which had bonds to 2 C and 1 Si) to surface Al (which had bonds to 3 O), 2.02 Å", "adsorbate N (which had bonds to 2 C and 1 Si) to surface Al (which had bonds to 3 O), 2.03 Å"], "energy_from_the_same_zero_eV": -2.59}], "structure": {"about": "In Å, from the slab's nearest atom, with z along the outward normal.", "cell_ang": [[12.576, 0.0, 0.0], [-6.288, 10.891, 0.0], [0.0, 0.0, 31.0]], "adsorbate": ["Si -0.02 0.43 1.69", "H -1.38 0.18 2.22", "H 1.34 0.70 2.21", "C -1.72 2.35 4.04", "C -1.70 2.66 2.56", "N -0.39 2.41 1.88", "C 0.74 3.08 2.57", "C 0.56 4.58 2.76", "H -1.42 1.33 4.25", "H -1.07 3.02 4.61", "H -2.74 2.48 4.42", "H -2.44 2.06 2.03", "H -1.99 3.70 2.39", "H 0.93 2.60 3.54", "H 1.63 2.91 1.96", "H -0.27 4.82 3.43", "H 0.38 5.08 1.80", "H 1.47 5.00 3.19", "C -0.85 -1.98 4.21", "C -0.73 -2.27 2.73", "N 0.38 -1.54 2.06", "C 1.70 -1.76 2.69", "C 2.11 -3.22 2.78", "H -0.94 -0.90 4.40", "H 0.00 -2.35 4.78", "H -1.75 -2.46 4.61", "H -0.61 -3.34 2.57", "H -1.65 -1.98 2.21", "H 2.44 -1.22 2.09", "H 1.71 -1.29 3.69", "H 1.46 -3.79 3.44", "H 2.11 -3.68 1.79", "H 3.12 -3.29 3.20"], "nearest_atoms_of_the_slab": ["O 0.00 0.00 0.00", "Al 0.38 -1.80 0.20", "Al -0.51 2.98 0.07", "O -0.79 4.61 -0.41", "O -1.80 1.95 -0.46", "O 1.02 2.39 -0.50", "O 1.77 5.04 -0.38", "O 0.99 -4.66 -0.38", "O 1.90 -2.24 -0.44", "O 3.56 -4.29 -0.39", "O -0.91 -2.72 -0.41", "O 2.63 0.39 -0.41", "O 0.15 7.07 -0.38", "O -2.55 -0.69 -0.38", "O 3.68 3.10 -0.40", "O -3.44 3.97 -0.38", "O -4.39 1.55 -0.38", "Al -1.43 0.42 -1.25", "O 4.56 -1.55 -0.39", "Al 2.16 3.54 -1.27", "Al 2.16 -3.73 -1.55", "Al 0.36 5.57 -1.53", "O -3.49 -3.11 -0.37", "Al 3.03 -1.15 -1.26", "Al 4.86 -3.22 -0.29", "Al 1.27 -6.33 -0.31", "Al 3.95 1.44 -0.29", "Al 3.07 6.12 -0.29"]}}, "orbital_levels_from_the_vacuum_eV": {"about": "A thin slab's edges differ from a thick crystal's, and may be those of either face. An empty level within 1.2 eV of the vacuum is left out.", "r²SCAN+rVV10": {"clean_slab_over_the_whole_zone": {"highest_filled": -6.63, "lowest_empty": -1.29}, "free_adsorbate": {"highest_filled": -4.99}, "with_the_adsorbate_on_the_mesh": {"highest_filled": -5.59, "shares_of_those_on_the_adsorbate": [0.89]}}, "HSE06": {"clean_slab_over_the_whole_zone": {"highest_filled": -7.37}, "free_adsorbate": {"highest_filled": -5.65}, "with_the_adsorbate_on_the_mesh": {"highest_filled": -6.2, "shares_of_those_on_the_adsorbate": [0.91]}}}, "notes_on_the_results": {"doubts": ["It counts as whole, but has 2 Si–N bonds stretched by over 18%, and so has gone part of the way to a reaction."]}, "runs_below": "They are those on the slab with its adsorbate, and any that ran out of memory. The references' had like inputs, and are left out with their warnings. The first steps were stopped after six on purpose, which the DFT code can call a failure.", "run_times": ["relaxations with a learned potential, and not DFT (173 atoms): 46 s on one shared H100.", "search for poses with the learned potential PET-MAD-S 1.6.0 and D3 (173 atoms): 2,431 s on 16 vCPUs (AMD EPYC).", "r²SCAN+rVV10 first steps from several poses in the DFT code, 2 runs (173 atoms): 153 to 430 s each on 8 vCPUs (AMD EPYC, Intel Xeon).", "r²SCAN+rVV10 relaxation, 3 runs (173 atoms): 43 to 101 s each on 8 vCPUs (AMD EPYC).", "r²SCAN+rVV10 single point, 3 runs (173 atoms): 220 to 347 s each on 8 vCPUs (AMD EPYC).", "rev-vdW-DF2 and RPBE single points (173 atoms): 47 s on 8 vCPUs (AMD EPYC).", "HSE06 single point (173 atoms): 13 s on one H200.", "ωB97M-V single point (173 atoms): 19 s on one H200."]}